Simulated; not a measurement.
{"formula": "TaV3Se8", "space_group": "R-3m", "property": "plasma frequency and Fermi velocity", "method": {"name": "r²SCAN+rVV10", "program": "The DFT code and BoltzTraP2 26.3.1", "known_error": "In our tests on 28 metals, its plasma frequencies missed the measured ones by 13% in the median and were mostly too high, most of all in the magnets Fe and FeSn, at 1.7 and 2.6 times the measured."}, "notes": ["BoltzTraP2 interpolated the bands from 264 irreducible k-points. The sums over the Fermi surface are at 300 K, without spin–orbit coupling. The plasma frequency is Drude's, unscreened. All electrons are taken to have one mean free path λ, which isn't calculated. Correlations that make electrons heavier are left out.", "These are the figures of the magnetic order that is given, and can change much with that order.", "The remaining notes are on the crystal's structure and ground state.", "Without a U, r²SCAN+rVV10 can turn an insulating sulfide or selenide with moments into a metal, as r²SCAN did GaV₄S₈ in our tests, though most such metals had no gap in HSE06 either.", "r²SCAN+rVV10 can give a metal moments that are too large, or that the real one lacks, and can choose the wrong order."], "caution": "The crystal's structure or ground state is in some doubt; see the notes after the results.", "values": {"plasma_frequency_eV": 1.55, "rms_fermi_velocity_1e5_m_per_s": 2.31, "resistivity_times_mean_free_path_1e-16_ohm_m2": 52.1, "lowest_plasma_frequency_eV": 0.6, "highest_plasma_frequency_eV": 1.85, "resistivity_times_mean_free_path_along_best_axis_1e-16_ohm_m2": 37.4, "resistivity_times_mean_free_path_along_worst_axis_1e-16_ohm_m2": 246, "spin_polarisation_of_current_percent": 24}, "structure": {"cell": {"a": 6.917, "c": 18.927}, "sites": [["Ta", "3a", 0, 0, 0], ["V", "9e", 0.5, 0, 0], ["Se", "6c", 0, 0, 0.2533], ["Se", "18h", 0.1642, 0.8358, 0.5841]], "relaxed_in": "r²SCAN+rVV10", "starting_structure": "a calculated one from the Alexandria database"}, "ground_state": {"method": "r²SCAN+rVV10", "program": "dft", "energy_above_hull_meV_per_atom": 17, "magnetic_order": "ferromagnetic", "kind_of_order_is_decided_in_this_method": false}, "notes_on_the_results": {"notes": ["The plasma frequency is 1.85 eV in the ab plane and 0.60 along c, with a root mean square of 1.55.", "The resistivity times λ is 37.4 × 10⁻¹⁶ Ω m² in the ab plane and 246 along c, with a harmonic mean of 52.1.", "The mean plasma frequency is 1.22 eV for the majority spin and 0.96 eV for the minority spin, which add in squares. In these sums the two spins have 0.33 and 0.04 states per eV and atom, with root-mean-square velocities of 1.93 and 4.33 × 10⁵ m/s. With one relaxation time, the current's spin polarisation is 24%, in favour of the majority spin.", "The remaining notes are on the crystal's structure and ground state.", "The magnetic order is undecided, since the lowest states are too close to rank with confidence."]}, "run_times": {"this_property": ["r²SCAN+rVV10 single point with band energies, 5 runs (12 atoms, 8×8×8 k-mesh, spin-polarised): from 30 s to 89 s (both of those: bands at 320 k-points) on 16 vCPUs, summing to 5.2 min.", "BoltzTraP2, band interpolation and Boltzmann transport, 3 runs (12 atoms, 12 bands): from 5 s (44 irreducible k-points) to 5 s (264 irreducible k-points) on 4 vCPUs (Intel Xeon), summing to 15 s.", "Together these used 83 vCPU-minutes."]}}